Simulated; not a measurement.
{"formula": "UPt", "space_group": "Cmcm", "property": "Bader charges", "method": {"name": "r²SCAN, with Bader's analysis of the density", "program": "our DFT code", "known_error": "In our tests on over 100 crystals, our DFT code's and VASP's mean charges of an element differed by 0.01 e in the median, and by about 0.3 e at most, in perchlorates, where our DFT code's match a calculation with all the electrons."}, "notes": ["A Bader charge is not an oxidation state: in a salt it's usually smaller, and in an alloy it also counts how the atoms share the space.", "Our own script averages the atoms' charges, and gives any maximum of the density on a bond between two like atoms of a non-metal or metalloid to those atoms.", "Electrons between the atoms, as in an electride, count as an atom's unless the density has a maximum there.", "The values leave out spin–orbit coupling.", "The remaining notes are on the crystal's structure and ground state.", "A partly filled 5f shell has several states in r²SCAN, and a calculation can end in one that is up to 0.1 eV per atom above the lowest, with another gap and another ranking of the magnetic orders. In our tests, r²SCAN's volumes for metals with moments on uranium ran from 4% too small to 7% too large.", "DFT can miss strong correlation in the 5f bands of uranium, so the real states at the Fermi level may be quite different.", "r²SCAN can give a metal moments that are too large, or that the real one lacks, and can choose the wrong order."], "caution": "The crystal's structure or ground state is in some doubt; see the notes after the results.", "structure": {"cell": {"a": 3.943, "b": 10.726, "c": 4.332}, "sites": [["U", "4c", 0, 0.1338, 0.25], ["Pt", "4c", 0, 0.4037, 0.25]], "relaxed_in": "r²SCAN", "starting_structure": "a calculated one from the Materials Project"}, "values": {"mean_charges_e": {"U": 1.54, "Pt": -1.54}, "mean_basin_volumes_Å3": {"U": 20.8, "Pt": 25.0}}, "ground_state": {"method": "r²SCAN", "program": "our DFT code", "energy_above_hull_meV_per_atom": 0, "magnetic_order": "antiferromagnetic"}, "notes_on_the_results": {"notes": ["The remaining notes are on the crystal's structure and ground state.", "Learned potentials relaxed some other structures of this formula and put them higher, and DFT didn't calculate them, so one may still be lower.", "The ground state's moments on uranium are the spins alone, without the orbital moments that spin–orbit coupling brings. The real moments on uranium, and their order, may be quite different, and in many such metals they vanish."]}, "run_times": {"this_property": ["Our DFT code, r²SCAN single point with Bader charges (8 atoms, 1,536 k-points, spin-polarised): 93 s on 16 vCPUs (AMD EPYC)."]}}